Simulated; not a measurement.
{"formula": "C16H13ClO2S", "space_group": "P-1", "property": "point defect", "of": {"defect": "H vacancy", "site_is_one_of": [["H", "2i", 0.0332, 0.644, 0.1562], ["H", "2i", -0.0005, 0.2113, 0.0514], ["H", "2i", 0.1266, 0.3418, 0.2593], ["H", "2i", 0.2388, 0.128, 0.0599], ["H", "2i", 0.2201, 1.0181, 0.2597], ["H", "2i", 0.3171, 0.0296, 0.5978], ["H", "2i", 0.3056, 0.1362, 0.4057], ["H", "2i", 0.4415, 0.1421, 1.0218], ["H", "2i", 0.3077, 0.9294, 0.0784], ["H", "2i", 0.4453, 0.1497, 0.8048], ["H", "2i", 0.4457, 0.0936, 0.3066], ["H", "2i", 0.4922, 0.4082, 0.1628], ["H", "2i", 0.5232, 0.4914, 0.3855]]}, "method": {"name": "HSE06 supercell at one k-point, with the atoms held where r²SCAN+rVV10 left them after a search in PBEsol, and corrected for its size", "program": "VASP 6.6.1, with our DFT code for the band gap and the permittivities, our DFT code for the search for higher spins, and pydefect 0.10.1 for the correction"}, "notes": ["Charges from +3 to −1 were calculated, in a supercell of 132 atoms whose images lie 9.2 Å apart. There, at one mean-value k-point, away from Γ, VASP relaxed ten defect structures with PBEsol, and then, with r²SCAN+rVV10, the best at each charge that the defect held. A relaxation stops, often at its first step in the second functional, once it is predicted to gain under 4 meV more in the first or 8 meV in the second, and that gain is counted. One that runs out of steps may have up to 50 meV left. The size correction (after Kumagai and Oba) uses a static permittivity of 2.6 to 4.7 by axis. Of the 13 sites that H has, only three were calculated.", "The remaining notes are on the crystal's structure and ground state.", "In a crystal of molecules, the gap in r²SCAN+rVV10 was typically 35 to 45% narrower than by G₀W₀ in our tests."], "caution": "Some of these results are doubtful; see the notes after them.", "values": {"host_band_gap_eV": 3.48, "stable_charges": [1, 0, -1], "transition_levels": [{"charges": "+1/0", "above_valence_band_eV": null, "below_conduction_band_eV": null}, {"charges": "0/-1", "above_valence_band_eV": 2.85, "below_conduction_band_eV": 0.63}]}, "structure": {"cell": {"a": 8.394, "b": 7.443, "c": 10.994, "alpha": 90, "beta": 96.54, "gamma": 109.34}, "sites": [["C", "2i", -0.0142, 0.245, 0.4682], ["C", "2i", 0.0031, 0.2308, 0.2455], ["C", "2i", 0.0694, 0.8421, 0.8712], ["C", "2i", 0.0867, 0.8325, 0.6537], ["C", "2i", 0.0817, 0.7493, 0.4241], ["C", "2i", 0.0581, 0.3408, 0.6684], ["C", "2i", 0.0757, 0.3859, 0.7936], ["C", "2i", 0.2325, 0.9773, 0.8923], ["C", "2i", 0.248, 0.9718, 0.6743], ["C", "2i", 0.2031, 0.3881, 0.6072], ["C", "2i", 0.2395, 0.4768, 0.8498], ["C", "2i", 0.3101, 0.0487, 1.0197], ["C", "2i", 0.3203, 0.0416, 0.7919], ["C", "2i", 0.3195, 0.0395, 0.3364], ["C", "2i", 0.3662, 0.4789, 0.663], ["C", "2i", 0.3831, 0.5239, 0.7875], ["H", "2i", 0.0332, 0.644, 0.1562], ["H", "2i", -0.0005, 0.2113, 0.0514], ["H", "2i", 0.1266, 0.3418, 0.2593], ["H", "2i", 0.2388, 0.128, 0.0599], ["H", "2i", 0.2201, 1.0181, 0.2597], ["H", "2i", 0.3171, 0.0296, 0.5978], ["H", "2i", 0.3056, 0.1362, 0.4057], ["H", "2i", 0.4415, 0.1421, 1.0218], ["H", "2i", 0.3077, 0.9294, 0.0784], ["H", "2i", 0.4453, 0.1497, 0.8048], ["H", "2i", 0.4457, 0.0936, 0.3066], ["H", "2i", 0.4922, 0.4082, 0.1628], ["H", "2i", 0.5232, 0.4914, 0.3855], ["O", "2i", 0.1598, 0.3288, 0.4867], ["O", "2i", 0.3088, 0.6839, 0.301], ["S", "2i", 0.2987, 0.8122, 0.4026], ["Cl", "2i", 0.268, 0.5378, 1.006]], "relaxed_in": "r²SCAN+rVV10", "starting_structure": "a measured one from the Crystallography Open Database"}, "ground_state": {"method": "r²SCAN+rVV10", "program": "our DFT code", "energy_above_hull_meV_per_atom": 219, "magnetic_order": "none"}, "notes_on_the_results": {"notes": ["VASP then ran HSE06 on three of the defect's structures and on the perfect cell, with the atoms held. Those are the states that were stable in r²SCAN or might become so, and the hybrid hasn't tested any other charge. The valence-band top is the perfect cell's highest level, moved by r²SCAN's step from its k-point to the true top, and the gap of 3.5 eV is HSE06's by our DFT code.", "The study in r²SCAN doesn't give +1 as a stable charge. In the hybrid, our test of the orbitals doesn't show the last carriers there to be the band's own. They may still lie largely on the host's atoms, so that charge is less sure.", "As the Fermi level rises through the gap, the defect's charge goes from +1 to 0, then −1. (0/−1) lies 2.85 eV above the valence-band top and 0.63 eV below the conduction-band bottom.", "Counting from the valence-band top, the study from r²SCAN+rVV10's energies, in the same gap, has (0/−1) at 2.82 eV. Not all of that study's levels are settled.", "At a charge of +1, its nearest C (at first 1.09 Å away) moves about 0.45 Å outwards. At a charge of 0, with one unpaired electron and 31% of the atoms' spin on one C, its nearest C (at first 1.09 Å away) moves about 0.15 Å outwards. At a charge of −1, its nearest C (at first 1.09 Å away) moves about 0.1 Å outwards.", "Where a closed shell's last filled and first empty orbitals lay close in energy and were at least partly localised, our DFT code relaxed it in r²SCAN+rVV10 both without spin and as a triplet. For the charge of +1, where they lay 0.33 eV apart, the triplet puts a hole into the valence band, and so isn't counted as a state of the defect; its total energy is 0.48 eV higher than the closed shell's. Our DFT code then ran HSE06 on both spins, each held at its own structure in r²SCAN+rVV10. In HSE06 the triplet at +1 puts a carrier into a band. At the closed shell's structure instead, the triplet puts a carrier into a band. No state with opposed spins and no net moment was sought.", "At a charge of −1, HSE06 leaves a force of 0.9 eV/Å, net of any in the perfect cell, on an atom, so that state might gain up to some tenths of an eV by relaxing.", "It didn't settle on every site, so a lower one may have been missed.", "HSE06 often makes so wide a gap too narrow, by a few tenths of an eV or, in the widest, by over 2 eV, so levels may lie further from one edge or both than is given, and one just inside the true gap may be missed.", "Separate calculations, on this crystal or similar ones, suggest that, at a charge of +1, the vacancy may have a lower structure than this search found, in which an atom of another element has left its own site for the empty one. So the values that this is estimated to change most aren't given, and others may be off by some tenths of an eV. The other values and notes are for the structures that were found, which may persist behind a barrier that wasn't calculated.", "The remaining notes are on the crystal's structure and ground state.", "The crystal's relaxation moved far from the starting structure.", "Its volume ends 6% smaller and its cell's b ends 8% shorter than in the measured structure from which it began. The calculation leaves out thermal and zero-point expansion."], "on_the_method": {"known_error": "This sort of defect wasn't checked systematically, but donors' levels deeper than 0.1 eV were 0.3 eV from measured ones on average, and anion vacancies' 0.5 eV."}}, "run_times": {"this_property": ["Our DFT code, r²SCAN single point, 2 runs (66 atoms): 13 s (18 k-points) and 26 s (60 k-points) on 16 vCPUs (Intel Xeon).", "Our DFT code, r²SCAN single point with band energies, 4 runs (66 atoms): from 11 s (40 k-points, bands at 4 k-points) to 43 s (18 k-points, bands at 96 k-points) on 16 vCPUs, summing to 91 s.", "Our DFT code, HSE06 single point with band energies (66 atoms, 18 k-points, bands at 2 k-points): 4.5 min on 32 vCPUs (Intel Xeon).", "Our DFT code, r²SCAN DFPT Γ-point phonons, permittivity and Born charges with their ground state (66 atoms, 24 k-points, further k-points of its own for the field's response): 3.0 min on 16 vCPUs (AMD EPYC).", "pydefect, finite-size charge corrections, 12 runs: 2 to 5 s each on 4 vCPUs (AMD EPYC), summing to 37 s.", "Our DFT code, r²SCAN+rVV10 relaxation of a supercell's atoms, to compare its spins, 2 runs (131 atoms, 1 k-point): 4.5 min (5 steps) and 18 min (spin-polarised, 11 steps) on 4 vCPUs (Intel Xeon).", "Our DFT code, HSE06 single point of a supercell, to compare its spins, 3 runs (131 atoms, 1 k-point): from 4.3 min to 20 min (spin-polarised) on 4 vCPUs (Intel Xeon), summing to 40 min.", "Its runs, timed or not, include those on the perfect crystal, and the semilocal search for the defect's structures."]}}